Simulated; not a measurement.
{"series": "dissociative adsorption, as the crystal changes (reaction: Si₂H₆(g) → SiH₃* + SiH₃*; face: (111)B-2×2; cover of the other sites: none; at two atoms of one trimer (bare As and bare As))", "what_changes": "the crystal", "about": "These values are gathered from the members' own records, and the series may have further members that aren't given here. A pair of members is compared in the methods that have both. The methods disagree on it if two put it in opposite orders, each by more than any stated margin, and it's otherwise too close to tell if one is within that margin. Signs are counted likewise. A percentage is null where the mean size is within the margin. Agreement between methods doesn't show that they're right.", "quantities": [{"quantity": "the barrier from the lowest earlier minimum on the surface to the saddle, in eV", "methods_and_checks": ["Plane-wave PAW DFT on slabs in the DFT code, with no zero-point terms. A learned potential proposed the structures, r²SCAN+rVV10 converged them, and any other method is a single point on those. This sort of step missed our check against measurements. Against 3 measured activation energies of hydrides' and HCl's sticking on Si(001) and Ge(001), with zero-point terms added and the lowest of our mechanisms for each, r²SCAN+rVV10 was off by 0.33 eV on average (98% of their mean size), and too low in each. On the same structures the error was 0.26 eV (77%) in HSE06-D3(BJ), 0.21 eV (62%) in rev-vdW-DF2, 0.19 eV (57%) in RPBE. An apparent activation energy of sticking is only a rough measure of the saddle's energy from the gas. RPBE has no dispersion term, so can put a state that dispersion binds, as it does a large adsorbed molecule, far too high. The methods' agreement is therefore also counted without it."], "members": [{"member": "GaAs", "r²SCAN+rVV10": 1.93, "HSE06-D3(BJ)": 2.0, "rev-vdW-DF2": 1.8, "RPBE": 1.59, "ωB97M-V": 2.36}, {"member": "InAs", "r²SCAN+rVV10": 1.89, "HSE06-D3(BJ)": 1.98, "rev-vdW-DF2": 1.77, "RPBE": 1.52}], "agreement": {"margin": 0.03, "all methods but RPBE": {"on_each_member's_sign": {"agree": 2, "disagree": 0}, "on_each_pair's_order": {"agree": 0, "disagree": 0, "too_close_to_tell": 1}}, "all methods": {"on_each_member's_sign": {"agree": 2, "disagree": 0}, "on_each_pair's_order": {"agree": 0, "disagree": 0, "too_close_to_tell": 1}}, "HSE06-D3(BJ) against r²SCAN+rVV10": {"on_each_member's_sign": {"agree": 2, "disagree": 0}, "on_each_pair's_order": {"agree": 0, "disagree": 0, "too_close_to_tell": 1}, "mean_difference": 0.08, "mean_absolute_difference_as_percent_of_the_mean_size": 4.2, "mean_absolute_difference_in_changes_between_members_as_percent_of_their_mean_size": 50.0}, "rev-vdW-DF2 against r²SCAN+rVV10": {"on_each_member's_sign": {"agree": 2, "disagree": 0}, "on_each_pair's_order": {"agree": 0, "disagree": 0, "too_close_to_tell": 1}, "mean_difference": -0.125, "mean_absolute_difference_as_percent_of_the_mean_size": 6.5, "mean_absolute_difference_in_changes_between_members_as_percent_of_their_mean_size": 25.0}, "RPBE against r²SCAN+rVV10": {"on_each_member's_sign": {"agree": 2, "disagree": 0}, "on_each_pair's_order": {"agree": 1, "disagree": 0}, "mean_difference": -0.355, "mean_absolute_difference_as_percent_of_the_mean_size": 18.6, "mean_absolute_difference_in_changes_between_members_as_percent_of_their_mean_size": 75.0}}}, {"quantity": "the largest rise on the whole way from the reactants to the products, any desorption included, in eV", "methods_and_checks": ["Plane-wave PAW DFT on slabs in the DFT code, with no zero-point terms. A learned potential proposed the structures, r²SCAN+rVV10 converged them, and any other method is a single point on those. This sort of step missed our check against measurements. Against 3 measured activation energies of hydrides' and HCl's sticking on Si(001) and Ge(001), with zero-point terms added and the lowest of our mechanisms for each, r²SCAN+rVV10 was off by 0.33 eV on average (98% of their mean size), and too low in each. On the same structures the error was 0.26 eV (77%) in HSE06-D3(BJ), 0.21 eV (62%) in rev-vdW-DF2, 0.19 eV (57%) in RPBE. An apparent activation energy of sticking is only a rough measure of the saddle's energy from the gas. RPBE has no dispersion term, so can put a state that dispersion binds, as it does a large adsorbed molecule, far too high. The methods' agreement is therefore also counted without it."], "members": [{"member": "GaAs", "r²SCAN+rVV10": 1.93, "HSE06-D3(BJ)": 2.0, "rev-vdW-DF2": 1.8, "RPBE": 1.95, "ωB97M-V": 2.36}, {"member": "InAs", "r²SCAN+rVV10": 1.89, "HSE06-D3(BJ)": 1.98, "rev-vdW-DF2": 1.77, "RPBE": 1.89}], "agreement": {"margin": 0.03, "all methods but RPBE": {"on_each_member's_sign": {"agree": 2, "disagree": 0}, "on_each_pair's_order": {"agree": 0, "disagree": 0, "too_close_to_tell": 1}}, "all methods": {"on_each_member's_sign": {"agree": 2, "disagree": 0}, "on_each_pair's_order": {"agree": 0, "disagree": 0, "too_close_to_tell": 1}}, "HSE06-D3(BJ) against r²SCAN+rVV10": {"on_each_member's_sign": {"agree": 2, "disagree": 0}, "on_each_pair's_order": {"agree": 0, "disagree": 0, "too_close_to_tell": 1}, "mean_difference": 0.08, "mean_absolute_difference_as_percent_of_the_mean_size": 4.2, "mean_absolute_difference_in_changes_between_members_as_percent_of_their_mean_size": 50.0}, "rev-vdW-DF2 against r²SCAN+rVV10": {"on_each_member's_sign": {"agree": 2, "disagree": 0}, "on_each_pair's_order": {"agree": 0, "disagree": 0, "too_close_to_tell": 1}, "mean_difference": -0.125, "mean_absolute_difference_as_percent_of_the_mean_size": 6.5, "mean_absolute_difference_in_changes_between_members_as_percent_of_their_mean_size": 25.0}, "RPBE against r²SCAN+rVV10": {"on_each_member's_sign": {"agree": 2, "disagree": 0}, "on_each_pair's_order": {"agree": 1, "disagree": 0}, "mean_difference": 0.01, "mean_absolute_difference_as_percent_of_the_mean_size": 0.5, "mean_absolute_difference_in_changes_between_members_as_percent_of_their_mean_size": 50.0}}}, {"quantity": "the saddle's energy from the gas, in eV", "methods_and_checks": ["Plane-wave PAW DFT on slabs in the DFT code, with no zero-point terms. A learned potential proposed the structures, r²SCAN+rVV10 converged them, and any other method is a single point on those. This sort of step missed our check against measurements. Against 3 measured activation energies of hydrides' and HCl's sticking on Si(001) and Ge(001), with zero-point terms added and the lowest of our mechanisms for each, r²SCAN+rVV10 was off by 0.33 eV on average (98% of their mean size), and too low in each. On the same structures the error was 0.26 eV (77%) in HSE06-D3(BJ), 0.21 eV (62%) in rev-vdW-DF2, 0.19 eV (57%) in RPBE. An apparent activation energy of sticking is only a rough measure of the saddle's energy from the gas. RPBE has no dispersion term, so can put a state that dispersion binds, as it does a large adsorbed molecule, far too high. The methods' agreement is therefore also counted without it."], "members": [{"member": "GaAs", "r²SCAN+rVV10": 1.54, "HSE06-D3(BJ)": 1.38, "rev-vdW-DF2": 1.45, "RPBE": 1.95, "ωB97M-V": 1.86}, {"member": "InAs", "r²SCAN+rVV10": 1.49, "HSE06-D3(BJ)": 1.33, "rev-vdW-DF2": 1.41, "RPBE": 1.89}], "agreement": {"margin": 0.03, "all methods but RPBE": {"on_each_member's_sign": {"agree": 2, "disagree": 0}, "on_each_pair's_order": {"agree": 1, "disagree": 0}}, "all methods": {"on_each_member's_sign": {"agree": 2, "disagree": 0}, "on_each_pair's_order": {"agree": 1, "disagree": 0}}, "HSE06-D3(BJ) against r²SCAN+rVV10": {"on_each_member's_sign": {"agree": 2, "disagree": 0}, "on_each_pair's_order": {"agree": 1, "disagree": 0}, "mean_difference": -0.16, "mean_absolute_difference_as_percent_of_the_mean_size": 10.6, "mean_absolute_difference_in_changes_between_members_as_percent_of_their_mean_size": 0.0}, "rev-vdW-DF2 against r²SCAN+rVV10": {"on_each_member's_sign": {"agree": 2, "disagree": 0}, "on_each_pair's_order": {"agree": 1, "disagree": 0}, "mean_difference": -0.085, "mean_absolute_difference_as_percent_of_the_mean_size": 5.6, "mean_absolute_difference_in_changes_between_members_as_percent_of_their_mean_size": 20.0}, "RPBE against r²SCAN+rVV10": {"on_each_member's_sign": {"agree": 2, "disagree": 0}, "on_each_pair's_order": {"agree": 1, "disagree": 0}, "mean_difference": 0.405, "mean_absolute_difference_as_percent_of_the_mean_size": 26.7, "mean_absolute_difference_in_changes_between_members_as_percent_of_their_mean_size": 20.0}}}, {"quantity": "the adsorption energy, in eV", "methods_and_checks": ["Plane-wave PAW DFT on slabs in the DFT code, with no zero-point terms. A learned potential proposed the structures, r²SCAN+rVV10 converged them, and any other method is a single point on those. This sort of step missed our check against measurements. Against 3 measured activation energies of hydrides' and HCl's sticking on Si(001) and Ge(001), with zero-point terms added and the lowest of our mechanisms for each, r²SCAN+rVV10 was off by 0.33 eV on average (98% of their mean size), and too low in each. On the same structures the error was 0.26 eV (77%) in HSE06-D3(BJ), 0.21 eV (62%) in rev-vdW-DF2, 0.19 eV (57%) in RPBE. An apparent activation energy of sticking is only a rough measure of the saddle's energy from the gas. RPBE has no dispersion term, so can put a state that dispersion binds, as it does a large adsorbed molecule, far too high. The methods' agreement is therefore also counted without it."], "members": [{"member": "GaAs", "r²SCAN+rVV10": -0.39, "HSE06-D3(BJ)": -0.62, "rev-vdW-DF2": -0.35, "RPBE": 0.36, "ωB97M-V": -0.51}, {"member": "InAs", "r²SCAN+rVV10": -0.4, "HSE06-D3(BJ)": -0.64, "rev-vdW-DF2": -0.36, "RPBE": 0.37}], "agreement": {"margin": 0.03, "all methods but RPBE": {"on_each_member's_sign": {"agree": 2, "disagree": 0}, "on_each_pair's_order": {"agree": 0, "disagree": 0, "too_close_to_tell": 1}}, "all methods": {"on_each_member's_sign": {"agree": 0, "disagree": 2}, "on_each_pair's_order": {"agree": 0, "disagree": 0, "too_close_to_tell": 1}}, "HSE06-D3(BJ) against r²SCAN+rVV10": {"on_each_member's_sign": {"agree": 2, "disagree": 0}, "on_each_pair's_order": {"agree": 0, "disagree": 0, "too_close_to_tell": 1}, "mean_difference": -0.235, "mean_absolute_difference_as_percent_of_the_mean_size": 59.5, "mean_absolute_difference_in_changes_between_members_as_percent_of_their_mean_size": null}, "rev-vdW-DF2 against r²SCAN+rVV10": {"on_each_member's_sign": {"agree": 2, "disagree": 0}, "on_each_pair's_order": {"agree": 0, "disagree": 0, "too_close_to_tell": 1}, "mean_difference": 0.04, "mean_absolute_difference_as_percent_of_the_mean_size": 10.1, "mean_absolute_difference_in_changes_between_members_as_percent_of_their_mean_size": null}, "RPBE against r²SCAN+rVV10": {"on_each_member's_sign": {"agree": 0, "disagree": 2}, "on_each_pair's_order": {"agree": 0, "disagree": 0, "too_close_to_tell": 1}, "mean_difference": 0.76, "mean_absolute_difference_as_percent_of_the_mean_size": 192.4, "mean_absolute_difference_in_changes_between_members_as_percent_of_their_mean_size": null}}}, {"quantity": "the reaction energy, in eV", "methods_and_checks": ["Plane-wave PAW DFT on slabs in the DFT code, with no zero-point terms. A learned potential proposed the structures, r²SCAN+rVV10 converged them, and any other method is a single point on those. This sort of step missed our check against measurements. Against 3 measured activation energies of hydrides' and HCl's sticking on Si(001) and Ge(001), with zero-point terms added and the lowest of our mechanisms for each, r²SCAN+rVV10 was off by 0.33 eV on average (98% of their mean size), and too low in each. On the same structures the error was 0.26 eV (77%) in HSE06-D3(BJ), 0.21 eV (62%) in rev-vdW-DF2, 0.19 eV (57%) in RPBE. An apparent activation energy of sticking is only a rough measure of the saddle's energy from the gas. RPBE has no dispersion term, so can put a state that dispersion binds, as it does a large adsorbed molecule, far too high. The methods' agreement is therefore also counted without it."], "members": [{"member": "GaAs", "r²SCAN+rVV10": -0.39, "HSE06-D3(BJ)": -0.74, "rev-vdW-DF2": -0.31, "RPBE": 0.54, "ωB97M-V": -0.58}, {"member": "InAs", "r²SCAN+rVV10": -0.56, "HSE06-D3(BJ)": -0.88, "rev-vdW-DF2": -0.44, "RPBE": 0.34}], "agreement": {"margin": 0.03, "all methods but RPBE": {"on_each_member's_sign": {"agree": 2, "disagree": 0}, "on_each_pair's_order": {"agree": 1, "disagree": 0}}, "all methods": {"on_each_member's_sign": {"agree": 0, "disagree": 2}, "on_each_pair's_order": {"agree": 1, "disagree": 0}}, "HSE06-D3(BJ) against r²SCAN+rVV10": {"on_each_member's_sign": {"agree": 2, "disagree": 0}, "on_each_pair's_order": {"agree": 1, "disagree": 0}, "mean_difference": -0.335, "mean_absolute_difference_as_percent_of_the_mean_size": 70.5, "mean_absolute_difference_in_changes_between_members_as_percent_of_their_mean_size": 17.6}, "rev-vdW-DF2 against r²SCAN+rVV10": {"on_each_member's_sign": {"agree": 2, "disagree": 0}, "on_each_pair's_order": {"agree": 1, "disagree": 0}, "mean_difference": 0.1, "mean_absolute_difference_as_percent_of_the_mean_size": 21.1, "mean_absolute_difference_in_changes_between_members_as_percent_of_their_mean_size": 23.5}, "RPBE against r²SCAN+rVV10": {"on_each_member's_sign": {"agree": 0, "disagree": 2}, "on_each_pair's_order": {"agree": 1, "disagree": 0}, "mean_difference": 0.915, "mean_absolute_difference_as_percent_of_the_mean_size": 192.6, "mean_absolute_difference_in_changes_between_members_as_percent_of_their_mean_size": 17.6}}}]}